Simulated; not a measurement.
{"material": "Fm-3m VN(100) on Fm-3m ScS(100)", "family": "joints between two conductors", "design": {"substrate": "ScS", "film": "VN", "fit": 1}, "method": "One abrupt interface between two stoichiometric slabs in vacuum, at 0 K, with the film strained to the substrate. Indices are on the axes of each space group's standard setting. Each crystal was relaxed beforehand in r²SCAN+rVV10 in VASP. The learned potential PET-MAD ranked its faces and endings, and with D3 chose the arrangement, and but for magnetic metals and some other magnets set the film's thinning and inner displacements and each slab's far face, which DFT holds as they are. r²SCAN+rVV10 in our DFT code (PAW, 480 eV, dipole correction) relaxed up to 6 Å on each side of the interface, and the same atoms of each slab alone, for up to three pairs of endings. The values are those of the pair with the highest work of separation less the cost of its two cuts, which is the potential's less what the bare slabs gain in DFT.", "check_against_measurements": {"summary": "The works were compared with published values for 30 pairs. The 6 pairs of solid elements, whose values rest on estimated surface energies, were 0.27 J/m² off (root mean square), but the 24 of a metal on a carbide, nitride or boride, mostly measured as liquid drops and then raised by 28% (the median by which the solid metals' calculated surface energies exceed their liquids' measured surface tensions), were 1.3 J/m² too high on average, and their differences hardly beat predicting none (1.15 against 1.26 J/m²). The work functions of 41 faces, nearly all of elements, were 0.31 eV off, and 0.11 eV too low on average. Works between other compounds, and the distance, are unchecked. About a fifth of the library was added after this comparison: most of its magnets, ordered alloys and semimetals, every crystal of over 24 atoms, and those with Pr, Nd or a noble gas.", "properties": {"work of separation": {"bar": "missed, with an error in a change of 1.18 J/m², against a bar of 0.45 and 1.44 for predicting no change", "least_change_taken_as_resolved": "1.45 J/m²"}, "contact potential": {"bar": "missed, with an error in a change of 0.41 eV, against a bar of 0.30 and 0.82 for predicting no change", "least_change_taken_as_resolved": "0.45 eV"}}}, "warnings": ["VN is taken to have no magnetic order, and so has no spin here, whether or not r²SCAN would give it a moment.", "Nothing tests how far the two crystals would react in time, or whether this interface could be grown. Other faces, endings or oxygen contents can give very different values."], "substrate": {"formula": "ScS", "space_group": "Fm-3m", "lattice_lengths_A": [5.205, 5.205, 5.205], "face": "(100)", "cells_in_the_ending": 1, "outer_planes_before_relaxing": "ScS, ScS at 2.6 Å", "on_the_relaxed_bare_face": "each element's outermost atom lies at a depth of 0.0 Å for S and 0.3 Å for Sc", "bare_work_function_eV": 2.7}, "film": {"formula": "VN", "space_group": "Fm-3m", "lattice_lengths_A": [4.099, 4.099, 4.099], "face": "(100)", "cells_in_the_ending": 1, "outer_planes_before_relaxing": "VN, VN at 2.0 Å", "on_the_relaxed_bare_face": "each element's outermost atom lies at a depth of 0.0 Å for N and 0.3 Å for V", "note": "The lattice lengths are the unstrained crystal's, and the bare levels the strained film's.", "bare_work_function_eV": 3.66}, "fit": "8 cells of VN(100) on 5 of ScS(100), with [010] along [01-3], in 67.7 Å² and 146 atoms; the film is strained by +0.4% and +0.4% in the plane and +0.0% along its normal", "values": {"work_of_separation_J_per_m2": 1.17, "shortest_distance_across_A": 2.13, "contact_potential_eV": 0.96}, "standard_errors": {}, "definitions": {"work_of_separation_J_per_m2": "The energy to part the interface into two relaxed slabs, with the film still strained.", "shortest_distance_across_A": "The shortest distance between an atom of the substrate and one of the film.", "contact_potential_eV": "The film's work function less the substrate's, on the bare faces that join."}, "search": ["the learned potential PET-MAD, with D3's dispersion, relaxed 32 placings, and has a work of separation of 1.36 J/m² for this one", "ScS ends, before relaxing and in one cell of its face, in ScS, ScS at 2.6 Å", "VN ends, before relaxing and in one cell of its face, in VN, VN at 2.0 Å"], "other_endings": [], "bonding": "shortest distance across 2.13 Å (N–Sc, the film's atom first); contacts within 1.17 times their covalent radii and 0.7 Å of both atoms' shortest: N–Sc 5.9 per nm² at 2.13–2.18 Å, V–S 1.5 per nm² at 2.90 Å, V–Sc 1.5 per nm² at 3.27 Å", "structure": {"cell_A": [[3.68, 7.361, 0.0], [-7.361, 3.68, 0.0], [0.0, 0.0, 38.4]], "symbols": "Sc S Sc S Sc S Sc S Sc S Sc S Sc S Sc S Sc S Sc S Sc S Sc S Sc S Sc S Sc S Sc S Sc S Sc S Sc S Sc S Sc S Sc S Sc S Sc S Sc S V N V N V N V N V N V N V N V N V N V N V N V N V N V N V N V N V N V N V N V N V N V N V N V N V N V N V N V N V N V N V N V N V N V N V N V N V N V N V N V N V N V N V N V N V N V N V N V N", "substrate_atoms": 50, "positions_from_the_learned_potential_A": [[-3.68, 3.68, 7.72], [-1.84, 5.52, 7.41], [-1.84, 5.52, 10.09], [-3.68, 3.68, 10.18], [-3.68, 3.68, 12.72], [-1.84, 5.52, 12.72], [-1.83, 5.52, 15.27], [-3.68, 3.68, 15.32], [-3.69, 3.68, 17.87], [-1.79, 5.44, 17.82], [-3.68, 7.36, 7.72], [-1.84, 9.2, 7.41], [-1.84, 9.2, 10.09], [-3.68, 7.36, 10.18], [-3.68, 7.36, 12.72], [-1.84, 9.2, 12.72], [-1.85, 9.21, 15.26], [-3.68, 7.37, 15.37], [-3.54, 7.41, 18.51], [-1.91, 9.28, 17.81], [-3.68, 11.04, 7.72], [-5.52, 5.52, 7.41], [-5.52, 5.52, 10.09], [-3.68, 11.04, 10.18], [0.0, 0.0, 12.72], [-5.52, 5.52, 12.72], [-5.51, 5.53, 15.26], [-0.01, 0.01, 15.37], [-0.05, 0.16, 18.51], [-5.44, 5.58, 17.82], [-0.0, 3.68, 7.72], [1.84, 5.52, 7.41], [1.84, 5.52, 10.09], [-0.0, 3.68, 10.18], [0.0, 3.68, 12.72], [1.84, 5.52, 12.72], [1.84, 5.52, 15.33], [0.01, 3.68, 15.37], [0.05, 3.54, 18.54], [1.84, 5.52, 18.0], [-0.0, 7.36, 7.72], [-1.84, 1.84, 7.41], [-1.84, 1.84, 10.09], [-0.0, 7.36, 10.18], [0.0, 7.36, 12.72], [-1.84, 1.84, 12.72], [-1.85, 1.84, 15.27], [-0.0, 7.36, 15.37], [-0.17, 7.31, 18.55], [-1.93, 1.78, 17.82], [-0.95, 9.2, 30.75], [-3.71, 3.68, 30.99], [-2.79, 10.12, 28.95], [-0.95, 9.2, 28.84], [-0.95, 9.2, 26.81], [-2.79, 10.12, 26.81], [-2.74, 9.95, 24.88], [-0.86, 9.25, 24.76], [-0.86, 9.19, 22.66], [-2.76, 10.1, 22.77], [-2.57, 9.94, 20.84], [-0.79, 9.15, 20.58], [-2.8, 5.52, 30.75], [-1.87, 7.36, 30.99], [-4.63, 6.44, 28.95], [-2.79, 5.52, 28.84], [-2.79, 5.52, 26.81], [-4.64, 6.44, 26.81], [-4.58, 6.3, 24.88], [-2.71, 5.57, 24.76], [-2.71, 5.53, 22.67], [-4.59, 6.43, 22.76], [-4.81, 6.22, 20.84], [-2.91, 5.58, 20.59], [-0.03, 6.44, 30.75], [0.89, 8.28, 30.99], [-1.87, 7.36, 28.95], [-0.03, 6.44, 28.84], [-0.03, 6.44, 26.81], [-1.87, 7.36, 26.81], [-1.93, 7.55, 24.88], [-0.05, 6.54, 24.75], [-0.13, 6.44, 22.62], [-1.9, 7.41, 22.82], [-1.86, 7.36, 20.89], [-0.03, 6.5, 20.56], [2.73, 7.36, 30.75], [-0.03, 1.84, 30.99], [0.89, 8.28, 28.95], [2.73, 7.36, 28.84], [2.73, 7.36, 26.81], [0.89, 8.28, 26.81], [1.07, 8.33, 24.87], [2.76, 7.27, 24.74], [2.74, 7.26, 22.58], [0.94, 8.24, 22.76], [1.08, 8.52, 20.85], [2.81, 7.38, 20.54], [-1.87, 2.76, 30.75], [-0.95, 4.6, 30.99], [-3.71, 3.68, 28.95], [-1.87, 2.76, 28.84], [-1.87, 2.76, 26.81], [-3.71, 3.68, 26.81], [-3.76, 3.87, 24.89], [-1.89, 2.86, 24.77], [-1.93, 2.8, 22.68], [-3.74, 3.73, 22.81], [-3.68, 3.68, 20.89], [-1.79, 2.91, 20.59], [0.89, 3.68, 30.75], [1.81, 5.52, 30.99], [-0.95, 4.6, 28.95], [0.89, 3.68, 28.84], [0.89, 3.68, 26.81], [-0.95, 4.6, 26.81], [-0.76, 4.68, 24.88], [0.91, 3.6, 24.75], [0.97, 3.61, 22.6], [-0.89, 4.58, 22.77], [-1.15, 4.8, 20.85], [0.86, 3.66, 20.56], [-3.72, 8.28, 30.75], [-2.79, 10.12, 30.99], [1.81, 5.52, 28.95], [-3.71, 8.28, 28.84], [-3.71, 8.28, 26.81], [1.81, 5.52, 26.81], [1.66, 5.48, 24.87], [-3.8, 8.26, 24.74], [-3.8, 8.36, 22.58], [1.74, 5.51, 22.7], [1.92, 5.54, 20.71], [-3.68, 8.21, 20.54], [-5.56, 4.6, 30.75], [-4.63, 6.44, 30.99], [-0.03, 1.84, 28.95], [-5.55, 4.6, 28.84], [-5.56, 4.6, 26.81], [-0.03, 1.84, 26.81], [-0.2, 1.77, 24.88], [-5.63, 4.57, 24.76], [-5.63, 4.64, 22.67], [-0.08, 1.83, 22.82], [-0.01, 1.83, 20.89], [-5.59, 4.46, 20.58]], "relaxed_positions_A": [[-3.68, 3.68, 7.72], [-1.84, 5.52, 7.41], [-1.84, 5.52, 10.09], [-3.68, 3.68, 10.18], [-3.68, 3.68, 12.72], [-1.84, 5.52, 12.72], [-1.86, 5.49, 15.33], [-3.68, 3.68, 15.27], [-3.68, 3.68, 17.76], [-1.81, 5.46, 17.89], [-3.68, 7.36, 7.72], [-1.84, 9.2, 7.41], [-1.84, 9.2, 10.09], [-3.68, 7.36, 10.18], [-3.68, 7.36, 12.72], [-1.84, 9.2, 12.72], [-1.82, 9.23, 15.34], [-3.68, 7.37, 15.38], [-3.57, 7.42, 18.5], [-1.87, 9.27, 17.9], [-3.68, 11.04, 7.72], [-5.52, 5.52, 7.41], [-5.52, 5.52, 10.09], [-3.68, 11.04, 10.18], [0.0, 0.0, 12.72], [-5.52, 5.52, 12.72], [-5.49, 5.5, 15.33], [-0.01, 0.01, 15.37], [-0.08, 0.15, 18.62], [-5.46, 5.55, 17.89], [-0.0, 3.68, 7.72], [1.84, 5.52, 7.41], [1.84, 5.52, 10.09], [-0.0, 3.68, 10.18], [0.0, 3.68, 12.72], [1.84, 5.52, 12.72], [1.84, 5.52, 15.34], [0.01, 3.67, 15.37], [0.09, 3.58, 18.61], [1.83, 5.54, 17.99], [-0.0, 7.36, 7.72], [-1.84, 1.84, 7.41], [-1.84, 1.84, 10.09], [-0.0, 7.36, 10.18], [0.0, 7.36, 12.72], [-1.84, 1.84, 12.72], [-1.87, 1.86, 15.33], [-0.01, 7.35, 15.36], [-0.13, 7.27, 18.68], [-1.91, 1.81, 17.89], [-0.94, 9.2, 30.86], [-3.7, 3.68, 31.11], [-2.78, 10.11, 29.06], [-0.94, 9.2, 28.96], [-0.94, 9.2, 26.93], [-2.78, 10.12, 26.93], [-2.74, 9.91, 24.98], [-0.83, 9.24, 24.91], [-0.89, 9.12, 22.87], [-2.76, 10.11, 22.91], [-2.73, 9.93, 21.03], [-0.86, 9.17, 20.75], [-2.78, 5.52, 30.86], [-1.86, 7.36, 31.11], [-4.62, 6.43, 29.06], [-2.78, 5.51, 28.96], [-2.78, 5.52, 26.93], [-4.62, 6.44, 26.93], [-4.59, 6.25, 24.97], [-2.68, 5.56, 24.9], [-2.77, 5.49, 22.86], [-4.59, 6.44, 22.89], [-4.72, 6.26, 21.01], [-2.88, 5.56, 20.72], [-0.02, 6.44, 30.86], [0.9, 8.28, 31.11], [-1.86, 7.35, 29.06], [-0.02, 6.43, 28.96], [-0.02, 6.44, 26.93], [-1.86, 7.36, 26.93], [-1.92, 7.55, 24.98], [-0.04, 6.56, 24.88], [-0.05, 6.48, 22.81], [-1.9, 7.35, 22.92], [-1.93, 7.47, 21.01], [-0.02, 6.54, 20.68], [2.74, 7.36, 30.86], [-0.02, 1.84, 31.11], [0.9, 8.27, 29.06], [2.74, 7.36, 28.96], [2.74, 7.36, 26.93], [0.9, 8.28, 26.93], [1.1, 8.35, 24.99], [2.76, 7.23, 24.87], [2.75, 7.32, 22.79], [0.95, 8.28, 22.9], [1.01, 8.46, 21.02], [2.82, 7.35, 20.63], [-1.86, 2.76, 30.86], [-0.94, 4.6, 31.11], [-3.7, 3.67, 29.06], [-1.86, 2.75, 28.96], [-1.86, 2.76, 26.93], [-3.7, 3.68, 26.93], [-3.76, 3.88, 24.98], [-1.89, 2.88, 24.9], [-1.86, 2.85, 22.86], [-3.75, 3.67, 22.91], [-3.72, 3.68, 21.03], [-1.83, 2.84, 20.72], [0.9, 3.68, 30.86], [1.82, 5.52, 31.11], [-0.94, 4.59, 29.06], [0.9, 3.67, 28.96], [0.9, 3.68, 26.93], [-0.94, 4.6, 26.93], [-0.75, 4.68, 24.97], [0.91, 3.56, 24.87], [0.93, 3.61, 22.79], [-0.89, 4.61, 22.89], [-1.17, 4.65, 21.01], [0.81, 3.69, 20.62], [-3.7, 8.28, 30.86], [-2.78, 10.12, 31.11], [1.82, 5.51, 29.06], [-3.7, 8.28, 28.96], [-3.7, 8.28, 26.93], [1.82, 5.52, 26.93], [1.64, 5.44, 24.97], [-3.81, 8.23, 24.85], [-3.76, 8.31, 22.77], [1.78, 5.5, 22.81], [1.92, 5.49, 20.89], [-3.74, 8.14, 20.56], [-5.54, 4.6, 30.86], [-4.62, 6.44, 31.11], [-0.02, 1.83, 29.06], [-5.54, 4.59, 28.96], [-5.54, 4.6, 26.93], [-0.02, 1.84, 26.93], [-0.22, 1.74, 24.99], [-5.66, 4.55, 24.9], [-5.61, 4.63, 22.84], [-0.07, 1.83, 22.93], [0.02, 1.84, 21.01], [-5.61, 4.47, 20.72]], "largest_force_eV_per_A": 0.079}, "run_times": ["structure search with the learned potential PET-MAD and D3 (146 atoms): 230 s on 16 vCPUs (AMD EPYC).", "r²SCAN+rVV10 relaxation of a slab in our DFT code, 5 runs (50 to 146 atoms): 24 to 797 s each on 16 vCPUs (AMD EPYC, Intel Xeon).", "r²SCAN+rVV10 single point of a slab in our DFT code, 3 runs (50 to 146 atoms): 19 to 258 s each on 16 vCPUs (AMD EPYC, Intel Xeon)."]}